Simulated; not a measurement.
{"formula": "EuAgTiO4", "space_group": "Pbcm", "property": "Mössbauer parameters", "of": {"nucleus": "151Eu"}, "method": {"name": "r²SCAN", "program": "dft", "known_error": "In our tests its isomer shifts missed 26 measured ones by 1.3 mm/s on average, of a range of 14."}, "notes": ["The parameters are for atoms at rest. Velocities are for the γ ray of 21.54 keV. The coupling is eQVzz, for the ground level's tabulated quadrupole moment Q of +903 mb (Stone, IAEA, INDC(NDS)-0833, 2021).", "The isomer shift is against EuF₃, from the density at the nucleus by a straight line that is fitted to the measured shifts of 26 sites. It spreads the shifts of Eu(II) about half as widely again as they are measured. For Eu(III) it has held only in oxides and a fluoride. Beside Cl and Br, r²SCAN left that ion partly divalent, and its shift 4 mm/s too low. We haven't compared this nucleus's calculated couplings with measured ones.", "Spin–orbit coupling is left out, which can move the gradients at and beside Eu. In our tests it moved some heavy elements' by next to nothing, and Bi's in Bi₂Se₃ by over half.", "The gradients are those of the magnetic state, whose order, uneven filling of the orbitals or slight distortion can give a site a gradient or an asymmetry that the structure's symmetry forbids.", "In a metal, Eu that is really trivalent or of intermediate valence can come out too nearly divalent, with a shift that is several mm/s too low.", "The line was fitted to shifts from −13.6 to +0.8 mm/s, so one outside that range may be further off.", "The remaining notes are on the crystal's structure and ground state.", "r²SCAN can make the volume of a compound of divalent Eu 5% too small. It also binds trivalent Eu too weakly, by about 0.6 eV for each Eu atom beyond its usual error, in our test against measurement.", "r²SCAN can choose the wrong magnetic order in a metal."], "caution": "The crystal's structure or ground state is in some doubt; see the notes after the results.", "values": {"sites": {"Eu": {"isomer_shift_mm_per_s": 1.0, "quadrupole_coupling_mm_per_s": null}}}, "structure": {"cell": {"a": 12.95, "b": 5.312, "c": 5.226}, "sites": [["Ag", "4d", 0.0774, -0.0051, 0.25], ["Eu", "4d", 0.3944, -0.0197, 0.25], ["Ti", "4d", 0.2361, 0.4917, 0.25], ["O", "4c", 0.2837, 0.25, 0], ["O", "4c", 0.7372, 0.25, 0], ["O", "4d", 0.1, 0.4618, 0.25], ["O", "4d", 0.4323, 0.5499, 0.25]], "relaxed_in": "r²SCAN", "starting_structure": "a measured one from the Crystallography Open Database"}, "ground_state": {"method": "r²SCAN", "program": "dft", "energy_above_hull_meV_per_atom": 92, "magnetic_order": "ferromagnetic", "kind_of_order_is_decided_in_this_method": false}, "notes_on_the_results": {"notes": ["At Eu the calculation gives a quadrupole coupling eQVzz of −20.87 mm/s, from Vzz = −16.6 at 28° to its shortest bond (to O) and η = 0.56, with Vzz in 10²¹ V/m².", "No quadrupole coupling is given as a value, since the f shell isn't half full, and this calculation can't be relied on for which of its orbitals are filled.", "No hyperfine field is given, since in our tests at Eu and Gd its contact part was 3 to 8 times the whole measured field.", "The remaining notes are on the crystal's structure and ground state.", "Started from a learned potential's guess instead, DFT relaxes the crystal into another form, with space group Pbcm and 13.61 Å³ per atom, which is 7 meV per atom lower, and which the energy above the hull doesn't count.", "Its Eu has a moment of about 6 μB, which marks it as trivalent, or nearly so. The real trivalent ion has no moment in its ground state, since its orbital moment, which is left out here, cancels its spin. r²SCAN also puts its one empty majority-spin 4f level at or just above the Fermi level, which closes any real gap or makes it far too narrow.", "The magnetic order is undecided, since the lowest states are too close to rank with confidence.", "r²SCAN puts europium's filled 4f states too high, which often closes a gap, and then makes its magnetic order unreliable. In that functional the crystal's electrons nearly fill whole bands, so the real one may well be a semiconductor."]}, "run_times": {"this_property": ["r²SCAN single point with electric field gradients, 2 runs (28 atoms, spin-polarised): 96 s (168 k-points) and 2.4 min (288 k-points) on 16 vCPUs (AMD EPYC)."]}}